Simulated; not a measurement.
{"formula": "SrFe(SeO4)2", "space_group": "P-1", "property": "orbital make-up of the electronic states", "method": {"name": "r²SCAN+U (U = 2.5 eV on Fe), with Löwdin's projections of the states", "program": "our DFT code", "known_error": "In our tests on eleven compounds of Cr to Ni, VASP's U, which acts on other orbitals than our DFT code's, gave the d states 1 to 9 points more of the valence edge, in one made the lowest empty state another band's, and moved the d states' centre up by up to 0.4 eV and the anion's p down by up to 0.6 in the five where those were compared, while another choice of orbitals often changes a share by 10 to 60% of itself."}, "notes": ["Our DFT code projects the states on free atoms' orbitals, made orthogonal by Löwdin's method, and our own script averages over energy, so counts and shares are approximate.", "A shell's centre is the mean energy of the middle 80% of its filled states, over all its element's atoms, and its marks are the means around their 10% and 90% points. Its count includes its share of the bonds, so a formally empty shell has one too.", "What a shell has below the lowest energy that is counted, as in the 2s bands of N, O and F, is left out, so its count can be short.", "Energies are from the valence-band top, and states are counted down to −12 eV. A shell may have gaps between its marks, so its centre is a mean and needn't be a level. Weight in a distant band can pull a mark far out, and the centre too.", "The U lowers the filled states of the shell that it acts on and raises the empty ones, so these figures depend on its size.", "The shares of the highest filled and the lowest empty state are means over any states that are degenerate with them. Those within 0.3 eV can differ, since a flatter band nearby can outweigh that state.", "The empty d shell of Sr is projected on for the shares, and not for the counts.", "The d shell of Sr is wide enough to take in part of the neighbours' states, so its weight in the filled states can be too high.", "These states are calculated without spin–orbit coupling, which would split Se 4p.", "The remaining notes are on the crystal's structure and ground state.", "The crystal's structure is within 0.1 Å of space group R-3.", "In our tests on oxides, the gap in r²SCAN with a U missed measured ones by 0.5 eV on average, and was about as often too wide as too narrow.", "r²SCAN+U can choose the wrong magnetic order, or give one to a crystal that really has none.", "With a U, an order of the d orbitals can distort a crystal far more than it really does."], "caution": "Some of these results are doubtful; see the notes after them.", "structure": {"cell": {"a": 4.957, "b": 4.975, "c": 7.823, "alpha": 90.37, "beta": 108.38, "gamma": 119.61}, "sites": [["Sr", "1a", 0, 0, 0], ["Fe", "1g", 0, 0.5, 0.5], ["Se", "2i", 0.4935, 0.2455, 0.7399], ["O", "2i", 0.1308, 0.2218, 0.6763], ["O", "2i", 0.231, 0.457, 0.3227], ["O", "2i", 0.356, 0.6791, 0.0336], ["O", "2i", 0.4562, 0.9088, 0.6753]], "relaxed_in": "r²SCAN+U (U = 2.5 eV on Fe)", "starting_structure": "a calculated one from the Alexandria database"}, "values": {"filled_shells": {"Fe 3d": {"electrons_per_atom": 6.1, "centre_eV": -3.3, "lower_mark_eV": -5.9, "upper_mark_eV": -0.3}, "Se 4p": {"electrons_per_atom": 1.4, "centre_eV": -7.36, "lower_mark_eV": -8.0, "upper_mark_eV": -5.3}, "O 2p": {"electrons_per_atom": 4.9, "centre_eV": -4.27, "lower_mark_eV": -7.9, "upper_mark_eV": -2.4}}, "shares_within_0.3_eV_of_the_valence_band_top_percent": {"Fe 3d": 91, "O 2p": 6, "the rest": 2}, "shares_within_0.3_eV_of_the_conduction_band_bottom_percent": {"O 2p": 31, "Se 4p": 1, "Sr 4d": 1, "the rest": 67}, "shares_of_the_highest_filled_state_percent": {"Fe 3d": 92, "O 2p": 6, "Se 4p": 1, "the rest": 1}, "shares_of_the_lowest_empty_state_percent": {"O 2p": 28, "Se 4p": 1, "Sr 4d": 1, "the rest": 71}, "other_spins_edge_below_the_valence_band_top_eV": 1.32, "other_spins_edge_above_the_conduction_band_bottom_eV": 0.15, "top_and_bottom_have_opposite_spins": true}, "ground_state": {"method": "r²SCAN+U", "program": "our DFT code", "energy_above_hull_meV_per_atom": 94, "magnetic_order": "ferromagnetic", "kind_of_order_is_decided_in_this_method": false}, "notes_on_the_results": {"notes": ["The rest of the states lies in shells that aren't named, such as most elements' outer s, or in no orbital, as between the atoms. At the conduction-band bottom it is so large that the named shells are a poor description. Most metals' empty p shells aren't projected on, so their neighbours' counts and shares take in part of that weight.", "The remaining notes are on the crystal's structure and ground state.", "The crystal's relaxation began in space group R-3 with 12 atoms in the primitive cell, and didn't keep that symmetry.", "The magnetic order is undecided, since the lowest states are too close to rank with confidence.", "The gap depends on the order: in r²SCAN+U and on the same k-points, another state, with opposed spins and no net moment, has a gap that is 0.07 eV wider.", "The electrons with a U may settle in several states, and this is the lowest that a search found in this cell."]}, "run_times": {"this_property": ["Our DFT code, r²SCAN+U single point with density of states, 2 runs (12 atoms, 144 k-points, 1,456-point k-mesh for the density of states, spin-polarised): 86 to 94 s each on 16 vCPUs (AMD EPYC).", "Of these, the runs added for the analysis of the shells (methods run: r²SCAN+U) used 23 vCPU-minutes.", "Of these, the runs added for the analysis of the band edges (methods run: r²SCAN+U) used 25 vCPU-minutes.", "A calculation may also rest on runs that weren't added for it."]}}